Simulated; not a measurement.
{"material": "Cr₃Si on AlN(000-1)", "family": "contacts to nitride semiconductors", "design": {"semiconductor": "AlN", "face": "(000-1)", "contact": "Cr3Si"}, "name": "Cr₃Si on AlN(000-1)", "semiconductor": "AlN", "semiconductor_face": "(000-1)", "contact": "Cr3Si", "contact_structure": "A15", "contact_space_group": "Pm-3n", "spin": "none, so any magnetic order is left out", "terminating_element": null, "segregated_element": null, "method": "Periodic cells of alternating semiconductor and contact, each with two interfaces and its own orientation of the contact, which takes the strain. The learned potential PET-MAD chose each cell's endings and arrangement. Our DFT code then relaxed all but the semiconductor's middle in r²SCAN (PAW, 480 eV). A barrier joins r²SCAN's Fermi level to the bulk's HSE06 band edges through the electrostatic potential in that middle, with spin–orbit coupling in the valence edge. It is the named face's, and the interface energy is the mean of that face's and the opposite one's. The interface energy is against the bulk semiconductor and the strained contact, whose strain energy is the learned potential's, at the chemical potentials given, which are in the middle of any range that is left free, and against the pure element for any added atoms. That with no reservoir has each cell at the potentials that favour it least, of those that the two crystals allow. A relaxation has settled once its forces are under 0.12 eV/Å and the next step promises under 0.03 eV, or once they are under 0.35 eV/Å and two steps have gained under 0.03 eV.", "check_against_measurements": {"summary": "This method failed its comparison with measurements on such contacts. Against published electron barriers of 13 contacts on GaN and AlN, it was 1.16 eV off (root mean square), though studies of n-type and p-type layers differ by more than that among themselves. Within one study, the difference between two contacts was 1.00 eV off, which is worse than the 0.42 eV of predicting none. AlGaN₂, BN, most compounds and interface energies are unchecked. That comparison came before the search was made to favour stoichiometric faces, and a rerun of most of its cases was still worse than predicting none. The calculated gaps of GaN and AlN are 3.15 and 5.61 eV, against a measured 3.43 (Liu et al., MRS Proceedings) and 6.02 (Physical Review B 82, 075208, 2010). So these values are this method's, and aren't known to be a real contact's.", "properties": {}}, "notes": ["with one cell, the barrier is that of the arrangement found, and another search could give a different one", "on this polar face the barrier is rough, as the potential's slope in the semiconductor's middle is followed in a straight line to the face", "every interface is clean and at 0 K; the search lets the outer 3 to 4 Å of each crystal mix, which for a reactive metal can take up most or all of the contact, as that may be only 11 Å thick", "the search is short and can miss the lowest arrangement, and the barriers have no image lowering or band bending", "the k-mesh is shifted to leave out the zone's centre, so states at a band's very edge aren't sampled; a negative barrier means that the Fermi level lies in the band, and its size is rough", "VASP supplied the band edges' small steps from the k-mesh to the true extrema, and the spin–orbit shift", "in choosing the cells, any more or less N than a stoichiometric face has was priced at whichever end of the semiconductor's range of chemical potentials favours it least", "the search could add or remove outer atoms, so the element that meets the contact needn't be the one that usually ends this face"], "electron_barrier_eV": 2.4, "hole_barrier_eV": 3.2, "hse06_band_gap_eV": 5.61, "interface_energy_J_per_m2": 2.98, "interface_energy_with_no_reservoir_J_per_m2": 3.15, "values_are": "means over the cells", "cells_without_a_result": 0, "barrier_standard_error_eV": 0.27, "barrier_standard_error_is": "from the 0.27 eV by which such a contact's cells usually scatter", "chemical_potentials_against_the_elements_eV": {"Al": -1.63, "N": -1.63, "Cr": -0.23, "Si": -0.7}, "cells": [{"contact_face": "(111)", "contact_strains_percent": [-1.9, -1.9], "area_angstrom2": 33.4, "formula": "Al36Cr30N36Si11", "electron_barrier_eV": 2.4, "hole_barrier_eV": 3.2, "interface_energy_J_per_m2": 2.98, "rough_electron_barrier_at_the_opposite_face_eV": 2.6, "k_mesh": [6, 6, 1], "largest_force_eV_per_angstrom": 0.046, "relaxation_settled": true, "thickest_mixed_layer_angstrom": 0.0, "contact_atoms": 41, "contact_atoms_over_3.6_angstrom_from_the_semiconductors": 31, "structure_from_the_learned_potential": {"lattice_angstrom": [[6.212, 0.0, 0.0], [3.106, 5.38, 0.0], [-0.003, -1.802, 36.833]], "species": ["Cr", "Cr", "Cr", "Si", "Cr", "Cr", "Cr", "Si", "Cr", "Cr", "Cr", "Si", "Al", "Al", "Al", "Al", "N", "N", "N", "N", "Al", "Al", "Al", "Al", "N", "N", "N", "N", "Al", "Al", "Al", "Al", "N", "N", "N", "N", "Al", "Al", "Al", "Al", "N", "N", "N", "N", "Al", "Al", "Al", "Al", "N", "N", "N", "N", "Al", "Al", "Al", "Al", "N", "N", "N", "N", "Al", "Al", "Al", "Al", "N", "N", "N", "N", "Al", "Al", "Al", "Al", "N", "N", "N", "N", "Al", "Al", "Al", "Al", "N", "N", "N", "N", "Si", "Cr", "Cr", "Cr", "Si", "Cr", "Cr", "Cr", "Si", "Cr", "Cr", "Cr", "Si", "Cr", "Cr", "Cr", "Si", "Cr", "Cr", "Cr", "Si", "Cr", "Cr", "Cr", "Si", "Cr", "Cr", "Cr", "Si"], "cartesian_positions_angstrom": [[6.998, 4.0, -15.361], [0.806, 1.367, -15.36], [3.077, 2.7, -15.36], [4.662, 4.483, -14.771], [3.107, 0.826, -14.058], [5.38, 2.277, -14.059], [8.604, 4.963, -14.058], [1.557, 2.69, -13.309], [6.123, 4.472, -12.766], [3.921, 3.221, -12.765], [0.84, 0.372, -12.767], [4.663, 0.899, -12.217], [7.765, 2.69, -10.346], [6.213, 0.01, -10.249], [6.222, 5.374, -10.249], [4.651, 2.684, -10.249], [6.227, 3.566, -9.705], [1.564, 0.919, -9.704], [3.082, 3.584, -9.704], [4.66, 0.896, -9.585], [6.218, 3.581, -7.75], [1.555, 0.905, -7.749], [3.098, 3.584, -7.749], [4.66, 0.897, -7.698], [4.658, 2.701, -7.182], [3.118, 5.375, -7.182], [6.203, 5.372, -7.182], [7.765, 2.69, -7.178], [0.006, -0.003, -5.262], [7.766, 2.69, -5.259], [6.208, 5.377, -5.262], [4.66, 2.695, -5.262], [4.659, 0.896, -4.699], [6.212, 3.586, -4.688], [1.553, 0.896, -4.688], [3.106, 3.586, -4.688], [4.659, 0.897, -2.781], [6.212, 3.586, -2.781], [1.553, 0.897, -2.781], [3.106, 3.586, -2.781], [0.0, 0.0, -2.193], [7.765, 2.69, -2.193], [6.212, 5.38, -2.193], [4.659, 2.69, -2.193], [0.0, 0.0, -0.294], [7.765, 2.69, -0.294], [6.212, 5.38, -0.294], [4.659, 2.69, -0.294], [4.659, 0.897, 0.294], [6.212, 3.586, 0.294], [1.553, 0.897, 0.294], [3.106, 3.586, 0.294], [4.659, 0.897, 2.193], [6.212, 3.586, 2.193], [1.553, 0.897, 2.193], [3.106, 3.586, 2.193], [0.0, 0.0, 2.781], [7.765, 2.69, 2.781], [6.212, 5.38, 2.781], [4.659, 2.69, 2.781], [0.002, -0.001, 4.674], [7.764, 2.689, 4.674], [6.213, 5.381, 4.674], [4.66, 2.69, 4.672], [4.661, 0.896, 5.279], [6.211, 3.588, 5.279], [1.553, 0.896, 5.287], [3.105, 3.584, 5.279], [6.208, 3.594, 7.163], [3.102, 3.579, 7.163], [4.667, 0.896, 7.163], [1.553, 0.897, 7.178], [4.659, 2.689, 7.774], [3.107, 5.366, 7.784], [3.117, 0.007, 7.785], [7.753, 2.696, 7.786], [4.661, 2.688, 9.656], [3.09, 5.323, 9.662], [3.164, 0.012, 9.664], [7.727, 2.734, 9.666], [1.553, 0.896, 10.167], [4.712, 0.903, 10.278], [3.09, 3.536, 10.279], [6.179, 3.626, 10.282], [1.553, 0.895, 11.904], [3.317, 3.108, 12.192], [5.69, 3.658, 12.197], [4.978, 1.296, 12.198], [7.766, 4.474, 13.133], [3.14, 0.949, 13.605], [6.92, 2.231, 13.609], [3.923, 4.865, 13.608], [4.661, 2.68, 14.325], [6.197, 4.479, 14.961], [2.334, 3.116, 14.962], [5.444, 0.448, 14.964], [1.552, 0.889, 15.558], [6.214, 2.681, 16.256], [3.884, 4.028, 16.256], [3.879, 1.337, 16.258], [7.765, 4.476, 16.903], [2.323, 2.226, 17.553], [6.221, 0.887, 17.554], [5.431, 4.93, 17.554], [4.658, 2.682, 18.213], [3.099, 4.478, 18.862], [3.883, 0.432, 18.862], [6.995, 3.134, 18.863], [1.554, 0.889, 19.502], [5.435, 4.033, 20.168], [3.099, 2.677, 20.169], [5.441, 1.331, 20.168], [7.765, 4.474, 20.83]]}, "structure_relaxed_in_r2scan": {"lattice_angstrom": [[6.212, 0.0, 0.0], [3.106, 5.38, 0.0], [-0.003, -1.801, 36.948]], "species": ["Cr", "Cr", "Cr", "Si", "Cr", "Cr", "Cr", "Si", "Cr", "Cr", "Cr", "Si", "Al", "Al", "Al", "Al", "N", "N", "N", "N", "Al", "Al", "Al", "Al", "N", "N", "N", "N", "Al", "Al", "Al", "Al", "N", "N", "N", "N", "Al", "Al", "Al", "Al", "N", "N", "N", "N", "Al", "Al", "Al", "Al", "N", "N", "N", "N", "Al", "Al", "Al", "Al", "N", "N", "N", "N", "Al", "Al", "Al", "Al", "N", "N", "N", "N", "Al", "Al", "Al", "Al", "N", "N", "N", "N", "Al", "Al", "Al", "Al", "N", "N", "N", "N", "Si", "Cr", "Cr", "Cr", "Si", "Cr", "Cr", "Cr", "Si", "Cr", "Cr", "Cr", "Si", "Cr", "Cr", "Cr", "Si", "Cr", "Cr", "Cr", "Si", "Cr", "Cr", "Cr", "Si", "Cr", "Cr", "Cr", "Si"], "cartesian_positions_angstrom": [[7.014, 4.016, -15.478], [0.79, 1.377, -15.478], [3.08, 2.685, -15.478], [4.662, 4.486, -14.845], [3.118, 0.811, -14.137], [5.358, 2.284, -14.139], [8.619, 4.984, -14.138], [1.558, 2.694, -13.454], [6.134, 4.454, -12.857], [3.898, 3.223, -12.855], [0.848, 0.401, -12.856], [4.663, 0.899, -12.265], [7.764, 2.69, -10.277], [6.239, 0.006, -10.304], [6.203, 5.353, -10.305], [4.641, 2.71, -10.304], [6.215, 3.558, -9.676], [1.577, 0.913, -9.676], [3.08, 3.598, -9.677], [4.659, 0.896, -9.635], [6.212, 3.579, -7.764], [1.56, 0.9, -7.764], [3.1, 3.59, -7.764], [4.659, 0.896, -7.752], [4.653, 2.694, -7.173], [3.113, 5.382, -7.173], [6.211, 5.372, -7.172], [7.765, 2.69, -7.169], [0.002, 0.001, -5.272], [7.765, 2.69, -5.269], [6.211, 5.377, -5.272], [4.657, 2.692, -5.272], [4.659, 0.897, -4.683], [6.211, 3.585, -4.68], [1.554, 0.896, -4.68], [3.105, 3.588, -4.68], [4.659, 0.897, -2.781], [6.212, 3.586, -2.781], [1.553, 0.897, -2.781], [3.106, 3.586, -2.781], [0.0, 0.0, -2.193], [7.765, 2.69, -2.193], [6.212, 5.38, -2.193], [4.659, 2.69, -2.193], [0.0, 0.0, -0.294], [7.765, 2.69, -0.294], [6.212, 5.38, -0.294], [4.659, 2.69, -0.294], [4.659, 0.897, 0.294], [6.212, 3.586, 0.294], [1.553, 0.897, 0.294], [3.106, 3.586, 0.294], [4.659, 0.897, 2.193], [6.212, 3.586, 2.193], [1.553, 0.897, 2.193], [3.106, 3.586, 2.193], [0.0, 0.0, 2.781], [7.765, 2.69, 2.781], [6.212, 5.38, 2.781], [4.659, 2.69, 2.781], [0.002, -0.003, 4.681], [7.762, 2.689, 4.68], [6.213, 5.382, 4.68], [4.659, 2.689, 4.68], [4.663, 0.896, 5.268], [6.21, 3.59, 5.268], [1.553, 0.896, 5.276], [3.104, 3.582, 5.268], [6.203, 3.595, 7.167], [3.102, 3.573, 7.167], [4.672, 0.898, 7.167], [1.553, 0.896, 7.179], [4.659, 2.688, 7.758], [3.11, 5.36, 7.762], [3.12, 0.012, 7.762], [7.747, 2.695, 7.762], [4.659, 2.688, 9.672], [3.099, 5.31, 9.661], [3.168, 0.026, 9.661], [7.709, 2.73, 9.662], [1.553, 0.896, 10.153], [4.731, 0.9, 10.251], [3.075, 3.519, 10.25], [6.17, 3.645, 10.251], [1.553, 0.896, 11.902], [3.319, 3.103, 12.174], [5.687, 3.652, 12.176], [4.971, 1.307, 12.176], [7.765, 4.477, 13.081], [3.124, 0.993, 13.604], [6.891, 2.201, 13.603], [3.962, 4.867, 13.606], [4.659, 2.687, 14.313], [6.204, 4.482, 14.925], [2.332, 3.125, 14.924], [5.441, 0.451, 14.926], [1.554, 0.894, 15.548], [6.21, 2.686, 16.26], [3.881, 4.03, 16.262], [3.885, 1.341, 16.26], [7.765, 4.478, 16.88], [2.325, 2.236, 17.549], [6.217, 0.89, 17.546], [5.438, 4.932, 17.548], [4.66, 2.686, 18.23], [3.1, 4.484, 18.864], [3.884, 0.435, 18.862], [6.998, 3.137, 18.859], [1.554, 0.893, 19.499], [5.436, 4.038, 20.191], [3.1, 2.683, 20.187], [5.443, 1.336, 20.19], [7.766, 4.478, 20.846]]}}], "notes_on_the_results": {"notes": ["the search could add or remove atoms at the chemical potentials given, as if from a reservoir, and the interface energy includes what that gained; had the two crystals been their only source, with pure elements left over, the same cells would give 3.15 J/m², or less if those elements reacted in turn"]}, "run_times": ["structure search with the learned potential PET-MAD (113 atoms): 409 s on 16 vCPUs (Intel Xeon).", "r²SCAN relaxation in our DFT code (113 atoms): 289 s on 16 vCPUs (Intel Xeon).", "r²SCAN single point in our DFT code (113 atoms): 707 s on 16 vCPUs (Intel Xeon)."]}